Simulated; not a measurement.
{"formula": "SrNi4Si4", "space_group": "P4_2/nmc", "property": "optical response and colour of a metal", "method": {"name": "r²SCAN", "program": "dft", "known_error": "In our tests on 21 metals, its reflectance near 633 nm missed the measured one by 4 percentage points in the median, but by 19 to 28 in copper, TiN and AuAl₂, and in an earlier test by 38 in VN."}, "notes": ["The spectrum is that of independent particles, without local fields or spin–orbit coupling. The free electrons' damping isn't calculated, but taken as 0.1 eV. The transitions between bands are smeared by 0.1 eV, and their lifetimes, which would smooth peaks and dips, are left out.", "A reflectance is a flat surface's at normal incidence, and the colour is that of its mirror reflection in daylight. They and ε are means over polarisations. The film is free-standing and has that mean ε, and the sunlight is AM1.5G. The sphere is far smaller than the wavelength, and a value for a range is a mean over photon energy.", "The lowest plasmon is taken as the first energy at which ε₁ rises through zero with an ε₂ under 2, or under 5 if that zero is sharp. The strongest peak of energy loss can lie far higher. Over 8 eV ε₁ often grazes zero, so the plasmon can be many eV wide, and another zero could have counted. Its energy hasn't been tested against measurement."], "values": {"unscreened_plasma_energy_of_free_electrons_eV": 3.57, "least_unscreened_plasma_energy_over_polarisations_eV": 3.17, "polarisation_of_plasmon_and_onset": "across c", "lowest_plasmon_eV": 16.8, "interband_onset_eV": null, "reflectance_percent": {"450 nm": 51, "550 nm": 52, "633 nm": 54, "650 nm": 53}, "permittivity_at_633_nm": {"ε1": 2.5, "ε2": 22}, "interband_ε2": {"0.5 eV": 49, "0.75 eV": 31, "1 eV": 30, "1.25 eV": 22, "1.5 eV": 21, "2 eV": 22, "3 eV": 12, "5 eV": 9.8}, "colour_CIELAB": {"L*": 77, "a*": 2, "b*": 2, "C*": 2}, "sunlight_absorbed_by_an_opaque_piece_percent": 46, "daylight_through_a_10_nm_film_percent": 24, "width_of_hyperbolic_range_eV": 0.0, "absorption_of_a_small_sphere_in_water_um2_per_um3": {"400 to 700 nm": 16, "700 to 1350 nm": 5.8}, "mean_interband_ε2_from_800_to_2500_nm": 29}, "structure": {"origin_choice": 2, "cell": {"a": 5.666, "c": 7.895}, "sites": [["Sr", "2a", 0.75, 0.25, 0.75], ["Ni", "8g", 0.25, 0.021, 0.6304], ["Si", "8g", 0.25, 0.0434, 0.9228]], "relaxed_in": "r²SCAN", "starting_structure": "a calculated one from the Alexandria database"}, "ground_state": {"method": "r²SCAN", "program": "dft", "energy_above_hull_meV_per_atom": 66, "magnetic_order": "none"}, "notes_on_the_results": {"notes": ["The free electrons' plasma energy is 3.57 eV (3.8 across c and 3.2 along c). The plasmon is given for light polarised across c, where the crystal conducts best. That polarisation's ε₁ first rises through zero at 0.86 eV, but with an ε₂ of 31 that is too damped to count as a plasmon. The lowest zero that is sharp, or has little loss, is the plasmon at 16.80 eV.", "Up to 8 eV, the mean ε₂ of the transitions between bands has a local peak of 10 at 5.2 eV. For light polarised across c, the ε₂ of the transitions between bands is already over 1 at 0.3 eV, the lowest energy that is looked at, so no onset is given. A clear window, in which it stays under 1 just above the plasmon, is looked for only where the plasmon lies under 5 eV.", "At 633 nm, depending on the polarisation, it reflects 55% across c and 52% along c, a contrast of 3 points.", "The absorption of a small sphere of it in water has no strong, clear peak between 0.5 and 5 eV, but rises to 41 μm² per μm³ by 5 eV. The sphere's plasmon needs ε₁ near −3.5 and a small ε₂.", "From 3.11 eV to 3.69 eV, ε₁ is negative for one polarisation and positive for another, and that is the widest of several such stretches. But to count as hyperbolic it has to be larger in size than ε₂ in both, and no such range is 0.05 eV wide. Within that stretch it comes nearest at 3.24 eV, where ε is 0.67 + 11i across c and −2.2 + 10i along c."]}, "run_times": {"this_property": ["r²SCAN single point with independent-particle optics (18 atoms, 256 k-points, 229 bands, k·p interpolation between the k-points): 3.3 min on 4 vCPUs (AMD EPYC)."]}}